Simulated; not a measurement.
{"formula": "Ca2MgSn9", "space_group": "P4/mmm", "property": "relaxed structure and formation energy", "method": {"name": "r²SCAN", "program": "dft", "known_error": "On alloys and other crystals with few anions or none in our tests, it missed measured formation enthalpies by 0.05 eV per atom and volumes by 1.5% on average. Its competing phases and elements may have used any of our builds. Put on one zero, their energies agreed within 0.13 meV per atom in nine of ten, but about one magnetic run in fifty ended in another state."}, "notes": ["A learned potential took the relaxation's first steps, and DFT finished it. No distortion of lower symmetry was looked for, except any that an order of spins or orbitals brings, so the crystal may be unstable against one.", "The values with spin–orbit coupling rest on a further run, with no atom moved. All the others leave it out.", "The hull is built from a list of measured and predicted phases of these elements, in the same method. Most of those were relaxed by a learned potential and then loosely by DFT, which in a few left the potential's cell as it was.", "The states at the Fermi level are averaged over about 0.1 eV.", "A label such as Sn1 counts that element's sites, in the structure's order.", "The formation energy is relative to fcc Ca, hcp Mg and grey Sn.", "Our list of phases has no other structure of this formula, so none was compared.", "r²SCAN puts grey tin, the reference for Sn, about 0.1 eV per atom too far below white tin, the metal (against the real difference in Mehl et al., arXiv:2010.07168). So a metal's formation energy can be about 0.1 eV too high for each Sn atom, as our fit to measured intermetallics also finds, with a wide scatter. That changes its energy above the hull only where elemental Sn is a competing phase."], "values": {"formation_energy_eV_per_atom": -0.199, "energy_above_hull_meV_per_atom": 107, "cohesive_energy_eV_per_atom": 3.13, "band_gap_eV": 0.0, "states_at_fermi_level_per_eV_per_atom": 0.34, "unenhanced_sommerfeld_coefficient_mJ_per_K2_per_mol_of_atoms": 0.8, "density_g_per_cm3": 6.18, "volume_Å3_per_atom": 26.28, "magnetic_order": "none", "formation_energy_with_spin_orbit_eV_per_atom": -0.197, "band_gap_with_spin_orbit_eV": 0.0, "states_at_fermi_level_with_spin_orbit_per_eV_per_atom": 0.34, "dimensions_of_bonding": 3, "is_polar": false, "nearest_neighbours_Å": {"Mg–Sn": 3.26, "Sn–Sn": 3.26, "Ca–Sn": 3.34}, "neighbours": {"Ca": "12 Sn (4 at 3.34, 4 at 3.35 and 4 at 3.40 Å) [cuboctahedron]", "Mg": "12 Sn (8 at 3.26 and 4 at 3.35 Å) [cuboctahedron]", "Sn1": "8 Sn at 3.26 Å and 4 Mg at 3.35 Å", "Sn2": "4 Ca at 3.34 Å and 8 Sn (4 at 3.35 and 4 at 3.37 Å) [cuboctahedron]", "Sn3": "4 Ca at 3.35 Å and 8 Sn at 3.37 Å [cuboctahedron]", "Sn4": "2 Mg at 3.26 Å, 8 Sn (2 at 3.26, 4 at 3.35 and 2 at 3.37 Å) and 2 Ca at 3.40 Å [cuboctahedron]"}, "lowest_mixture_of_other_formulas": [{"formula": "CaSn2", "space_group": "R-3m", "share_of_atoms": 0.5, "formation_energy_eV_per_atom": -0.548, "structure_is_by_analogy": true}, {"formula": "Sn", "share_of_atoms": 0.375}, {"formula": "Mg2Sn", "space_group": "Fm-3m", "share_of_atoms": 0.125, "formation_energy_eV_per_atom": -0.26, "structure_is_from": "the Materials Project"}], "energy_above_that_mixture_meV_per_atom": 107}, "structure": {"cell": {"a": 4.731, "c": 14.089}, "sites": [["Ca", "2g", 0, 0, 0.333], ["Mg", "1a", 0, 0, 0], ["Sn", "1c", 0.5, 0.5, 0], ["Sn", "2e", 0, 0.5, 0.5], ["Sn", "2h", 0.5, 0.5, 0.3296], ["Sn", "4i", 0, 0.5, 0.1593]], "relaxed_in": "r²SCAN", "before_relaxation": {"source": "a calculated one from the Alexandria database", "space_group": "P4/mmm", "cell": {"a": 4.755, "c": 14.19}, "sites": [["Ca", "2g", 0, 0, 0.3341], ["Mg", "1a", 0, 0, 0], ["Sn", "1c", 0.5, 0.5, 0], ["Sn", "2e", 0, 0.5, 0.5], ["Sn", "2h", 0.5, 0.5, 0.3299], ["Sn", "4i", 0, 0.5, 0.1598]]}}, "notes_on_the_results": {"notes": ["The relaxed crystal is itself among the listed phases, one from Alexandria.", "No moments survive from a start with parallel spins."]}, "run_times": {"relaxation_and_ground_state": ["The learned potential PET-MAD, first guess at the structure, which DFT may not use (12 atoms): 12 s on 4 vCPUs (AMD EPYC).", "r²SCAN single point, 3 runs (12 atoms): from 14 s (128 k-points, light settings) to 24 s (128 k-points, spin-polarised, light settings) on 4 vCPUs (AMD EPYC), summing to 55 s.", "r²SCAN relaxation, 2 runs (12 atoms): 9 s (128 k-points, 6 steps) and 9 s (288 k-points, 5 steps) on 16 vCPUs (AMD EPYC).", "r²SCAN single point with band energies (12 atoms, 144 k-points, bands at 102 k-points): 13 s on 16 vCPUs (AMD EPYC).", "r²SCAN single point with density of states (12 atoms, 72 k-points, 576-point k-mesh for the density of states): 9 s on 16 vCPUs (AMD EPYC).", "r²SCAN+SOC single point with density of states (12 atoms, 72 k-points, 576-point k-mesh for the density of states): 25 s on 16 vCPUs (AMD EPYC).", "Together these used 22 vCPU-minutes."]}}